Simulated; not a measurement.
{"formula": "Pd12Bi3Sb", "space_group": "P4/mmm", "property": "relaxed structure and formation energy", "method": {"name": "r²SCAN", "program": "dft", "known_error": "On compounds other than oxides and halides in our tests, it missed measured formation enthalpies by 0.06 eV per atom and volumes by 1.6% on average. Its competing phases and elements may have used any of our builds. Put on one zero, their energies agreed within 0.13 meV per atom in nine of ten, but about one magnetic run in fifty ended in another state."}, "notes": ["A learned potential took the relaxation's first steps, and DFT finished it. No distortion of lower symmetry was looked for, except any that an order of spins or orbitals brings, so the crystal may be unstable against one.", "The hull is built from a list of measured and predicted phases of these elements, in the same method. Most of those were relaxed by a learned potential and then loosely by DFT, which in a few left the potential's cell as it was.", "In our tests the cohesive energies of 22 transition metals missed by 0.4 eV per atom on average, and a compound carries its elements' errors in proportion.", "Without spin–orbit coupling, which lowers free atoms of Tl, Pb, Bi and Po, the cohesive energy is too high.", "The states at the Fermi level are averaged over about 0.1 eV.", "A label such as Pd1 counts that element's sites, in the structure's order.", "The formation energy is relative to fcc Pd (ferromagnetic in r²SCAN, unlike the real metal; the moments lower that metal by about 10 meV per Pd atom), rhombohedral Bi and rhombohedral Sb.", "Our list of phases has no other structure of this formula, so none was compared."], "values": {"formation_energy_eV_per_atom": -0.244, "energy_above_hull_meV_per_atom": 42, "cohesive_energy_eV_per_atom": 3.91, "band_gap_eV": 0.0, "states_at_fermi_level_per_eV_per_atom": 0.92, "unenhanced_sommerfeld_coefficient_mJ_per_K2_per_mol_of_atoms": 2.17, "density_g_per_cm3": 12.35, "volume_Å3_per_atom": 17.03, "magnetic_order": "none", "formation_energy_with_spin_orbit_eV_per_atom": -0.205, "band_gap_with_spin_orbit_eV": 0.0, "states_at_fermi_level_with_spin_orbit_per_eV_per_atom": 0.82, "dimensions_of_bonding": 3, "is_polar": false, "nearest_neighbours_Å": {"Pd–Pd": 2.82, "Pd–Sb": 2.82, "Pd–Bi": 2.89}, "neighbours": {"Pd1, Pd3 and Pd4": "4 Bi at 2.89 to 2.91 Å and 8 Pd at 2.89 to 2.92 Å [cuboctahedron]", "Pd2": "8 Pd at 2.82 Å and 4 Sb at 2.89 Å [cuboctahedron]", "Pd5": "8 Pd (2 at 2.82, 4 at 2.89 and 2 at 2.92 Å), 2 Sb at 2.82 Å and 2 Bi at 2.93 Å [cuboctahedron]", "Bi1 and Bi2": "12 Pd at 2.89 to 2.93 Å [cuboctahedron]", "Sb": "12 Pd (8 at 2.82 and 4 at 2.89 Å) [cuboctahedron]"}, "lowest_mixture_of_other_formulas": [{"formula": "Pd3Bi", "space_group": "Pmma", "share_of_atoms": 0.732, "formation_energy_eV_per_atom": -0.239, "structure_is_from": "the Materials Project"}, {"formula": "Pd20Sb7", "space_group": "R-3", "share_of_atoms": 0.241, "formation_energy_eV_per_atom": -0.439, "structure_is_from": "the Materials Project"}, {"formula": "Pd5Bi", "space_group": "C2/m", "share_of_atoms": 0.027, "formation_energy_eV_per_atom": -0.195, "structure_is_from": "Alexandria"}], "energy_above_that_mixture_meV_per_atom": 42}, "structure": {"cell": {"a": 4.084, "c": 16.333}, "sites": [["Pd", "1a", 0, 0, 0], ["Pd", "1b", 0, 0, 0.5], ["Pd", "2g", 0, 0, 0.2535], ["Pd", "4i", 0, 0.5, 0.1263], ["Pd", "4i", 0, 0.5, 0.3811], ["Bi", "1c", 0.5, 0.5, 0], ["Bi", "2h", 0.5, 0.5, 0.2528], ["Sb", "1d", 0.5, 0.5, 0.5]], "relaxed_in": "r²SCAN", "before_relaxation": {"source": "a calculated one from the Alexandria database", "space_group": "P4/mmm", "cell": {"a": 4.128, "c": 16.421}, "sites": [["Pd", "1a", 0, 0, 0], ["Pd", "1b", 0, 0, 0.5], ["Pd", "2g", 0, 0, 0.2535], ["Pd", "4i", 0, 0.5, 0.1263], ["Pd", "4i", 0, 0.5, 0.3812], ["Bi", "1c", 0.5, 0.5, 0], ["Bi", "2h", 0.5, 0.5, 0.2529], ["Sb", "1d", 0.5, 0.5, 0.5]]}}, "notes_on_the_results": {"notes": ["The values with spin–orbit coupling rest on a further run, with no atom moved. All the others leave it out. In our tests on four compounds of Pb, formation energies lay 0.12 eV per atom below measured enthalpies on average without the coupling, and 0.03 below with it. The coupling's change in the states at the Fermi level is only rough, above all near a band's edge, since its tetrahedra aren't corrected for the bands' curvature.", "No lower state came from starting with parallel or opposed spins."]}, "run_times": {"relaxation_and_ground_state": ["The learned potential PET-MAD, first guess at the structure, which DFT may not use (16 atoms): 11 s on 4 vCPUs (AMD EPYC).", "r²SCAN single point, 14 runs (16 atoms): from 15 s (144 k-points, light settings) to 55 s (144 k-points, spin-polarised, light settings) on 4 vCPUs (Intel Xeon), summing to 8.9 min.", "r²SCAN single point (16 atoms, 768 k-points): 19 s on 16 vCPUs (Intel Xeon).", "r²SCAN relaxation (16 atoms, 243 k-points, 5 steps): 21 s on 16 vCPUs (Intel Xeon).", "r²SCAN single point with band energies (16 atoms, 196 k-points, bands at 103 k-points): 20 s on 16 vCPUs (Intel Xeon).", "r²SCAN single point with density of states (16 atoms, 98 k-points, 784-point k-mesh for the density of states): 10 s on 16 vCPUs (Intel Xeon).", "r²SCAN+SOC single point with density of states (16 atoms, 98 k-points, 784-point k-mesh for the density of states): 30 s on 16 vCPUs (AMD EPYC).", "Together these used 63 vCPU-minutes."]}}